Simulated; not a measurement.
{"series": "dissociative adsorption, as the reaction changes (crystal: AlN; face: (10-10); cover of the other sites: none; at two top atoms that face each other across a trough (bare Al and bare N))", "what_changes": "the reaction", "about": "These values are gathered from the members' own records, and the series may have further members that aren't given here. A pair of members is compared in the methods that have both. The methods disagree on it if two put it in opposite orders, each by more than any stated margin, and it's otherwise too close to tell if one is within that margin. Signs are counted likewise. A percentage is null where the mean size is within the margin. Agreement between methods doesn't show that they're right.", "quantities": [{"quantity": "the barrier from the lowest earlier minimum on the surface to the saddle, in eV", "methods_and_checks": ["Plane-wave PAW DFT on slabs in VASP 6.6.1, with no zero-point terms. A learned potential proposed the structures, r²SCAN+rVV10 converged them, and any other method is a single point on those. This sort of step missed our check against measurements. Against 3 measured activation energies of hydrides' and HCl's sticking on Si(001) and Ge(001), with zero-point terms added and the lowest of our mechanisms for each, r²SCAN+rVV10 was off by 0.33 eV on average (98% of their mean size), and too low in each. On the same structures the error was 0.26 eV (77%) in HSE06-D3(BJ), 0.21 eV (62%) in rev-vdW-DF2, 0.19 eV (57%) in RPBE. An apparent activation energy of sticking is only a rough measure of the saddle's energy from the gas. These checks, and any counts of repeated searches, are from calculations in our DFT code, another code. On our DFT code's structures for 81 cases, VASP's barriers and energies differed from that code's by a mean 0.016 eV in r²SCAN+rVV10 (1.4% of their mean size), by 0.009 eV or less in HSE06-D3(BJ) and RPBE (under 1%), and by 0.031 eV in rev-vdW-DF2 (3%). In the 38 quickest of 64 cases that were repeated whole, r²SCAN+rVV10's values differed by a median 0.013 eV (1%). But three of those searches ended with another path or site, and had values up to fourfold, or 1.5 eV, apart. RPBE has no dispersion term, so can put a state that dispersion binds, as it does a large adsorbed molecule, far too high. The methods' agreement is therefore also counted without it."], "members": [{"member": "AlCl₃(g) → AlCl₂* + Cl*", "r²SCAN+rVV10": 0.2, "HSE06-D3(BJ)": 0.22, "rev-vdW-DF2": 0.19, "RPBE": 0.13}, {"member": "AsH₃(g) → AsH₂* + H*", "r²SCAN+rVV10": 0.29, "HSE06-D3(BJ)": 0.3, "rev-vdW-DF2": 0.28, "RPBE": 0.32}, {"member": "B(C₂H₅)₃(g) → B(C₂H₅)₂* + C₂H₅*", "r²SCAN+rVV10": 0.3, "HSE06-D3(BJ)": 0.35, "rev-vdW-DF2": 0.3, "RPBE": 0.27}, {"member": "CBr₄(g) → CBr₃* + Br*", "note": "Only a part of the step has a saddle."}, {"member": "C₃H₈(g) → CH(CH₃)₂* + H*", "r²SCAN+rVV10": 0.57, "HSE06-D3(BJ)": 0.59, "rev-vdW-DF2": 0.54, "RPBE": 0.73}, {"member": "NH₂N(CH₃)₂(g) → NH₂* + N(CH₃)₂*", "note": "In its lowest product a fragment is also bonded to a further atom of the surface, and other members may have missed such a form.", "r²SCAN+rVV10": 2.61, "HSE06-D3(BJ)": 2.94, "rev-vdW-DF2": 2.4, "RPBE": 2.28}, {"member": "N₂H₄(g) → NH₂* + NH₂*", "note": "Its own record lists a doubt. In its lowest product a bond of the surface's own has opened. In its lowest product a fragment is also bonded to a further atom of the surface, and other members may have missed such a form.", "r²SCAN+rVV10": 2.56, "HSE06-D3(BJ)": 2.92, "rev-vdW-DF2": 2.38, "RPBE": 2.28}, {"member": "N₂H₄(g) → N₂H₃* + H*", "r²SCAN+rVV10": 0.07, "HSE06-D3(BJ)": 0.09, "rev-vdW-DF2": 0.06, "RPBE": 0.06}, {"member": "PH₃(g) → PH₂* + H*", "r²SCAN+rVV10": 0.32, "HSE06-D3(BJ)": 0.31, "rev-vdW-DF2": 0.3, "RPBE": 0.32}, {"member": "SiH₂Cl₂(g) → SiH₂Cl* + Cl*", "note": "Its value was withheld."}, {"member": "Si₂H₆(g) → SiH₃* + SiH₃*", "note": "No path was found."}, {"member": "Zn(C₂H₅)₂(g) → ZnC₂H₅* + C₂H₅*", "note": "No path was found."}], "agreement": {"margin": 0.03, "all methods but RPBE": {"on_each_member's_sign": {"agree": 8, "disagree": 0}, "on_each_pair's_order": {"agree": 24, "disagree": 0, "too_close_to_tell": 4}}, "all methods": {"on_each_member's_sign": {"agree": 8, "disagree": 0}, "on_each_pair's_order": {"agree": 24, "disagree": 2, "too_close_to_tell": 2}}, "HSE06-D3(BJ) against r²SCAN+rVV10": {"on_each_member's_sign": {"agree": 8, "disagree": 0}, "on_each_pair's_order": {"agree": 24, "disagree": 0, "too_close_to_tell": 4}, "mean_difference": 0.1, "mean_absolute_difference_as_percent_of_the_mean_size": 11.8, "mean_absolute_difference_in_changes_between_members_as_percent_of_their_mean_size": 14.1}, "rev-vdW-DF2 against r²SCAN+rVV10": {"on_each_member's_sign": {"agree": 8, "disagree": 0}, "on_each_pair's_order": {"agree": 24, "disagree": 0, "too_close_to_tell": 4}, "mean_difference": -0.0588, "mean_absolute_difference_as_percent_of_the_mean_size": 6.8, "mean_absolute_difference_in_changes_between_members_as_percent_of_their_mean_size": 7.9}, "RPBE against r²SCAN+rVV10": {"on_each_member's_sign": {"agree": 8, "disagree": 0}, "on_each_pair's_order": {"agree": 24, "disagree": 0, "too_close_to_tell": 4}, "mean_difference": -0.0663, "mean_absolute_difference_as_percent_of_the_mean_size": 13.2, "mean_absolute_difference_in_changes_between_members_as_percent_of_their_mean_size": 17.1}}}, {"quantity": "the largest rise on the whole way from the reactants to the products, any desorption included, in eV", "methods_and_checks": ["Plane-wave PAW DFT on slabs in VASP 6.6.1, with no zero-point terms. A learned potential proposed the structures, r²SCAN+rVV10 converged them, and any other method is a single point on those. This sort of step missed our check against measurements. Against 3 measured activation energies of hydrides' and HCl's sticking on Si(001) and Ge(001), with zero-point terms added and the lowest of our mechanisms for each, r²SCAN+rVV10 was off by 0.33 eV on average (98% of their mean size), and too low in each. On the same structures the error was 0.26 eV (77%) in HSE06-D3(BJ), 0.21 eV (62%) in rev-vdW-DF2, 0.19 eV (57%) in RPBE. An apparent activation energy of sticking is only a rough measure of the saddle's energy from the gas. These checks, and any counts of repeated searches, are from calculations in our DFT code, another code. On our DFT code's structures for 81 cases, VASP's barriers and energies differed from that code's by a mean 0.016 eV in r²SCAN+rVV10 (1.4% of their mean size), by 0.009 eV or less in HSE06-D3(BJ) and RPBE (under 1%), and by 0.031 eV in rev-vdW-DF2 (3%). In the 38 quickest of 64 cases that were repeated whole, r²SCAN+rVV10's values differed by a median 0.013 eV (1%). But three of those searches ended with another path or site, and had values up to fourfold, or 1.5 eV, apart. RPBE has no dispersion term, so can put a state that dispersion binds, as it does a large adsorbed molecule, far too high. The methods' agreement is therefore also counted without it."], "members": [{"member": "AlCl₃(g) → AlCl₂* + Cl*", "r²SCAN+rVV10": 0.2, "HSE06-D3(BJ)": 0.22, "rev-vdW-DF2": 0.19, "RPBE": 0.13}, {"member": "AsH₃(g) → AsH₂* + H*", "r²SCAN+rVV10": 0.29, "HSE06-D3(BJ)": 0.3, "rev-vdW-DF2": 0.28, "RPBE": 0.32}, {"member": "B(C₂H₅)₃(g) → B(C₂H₅)₂* + C₂H₅*", "r²SCAN+rVV10": 0.3, "HSE06-D3(BJ)": 0.35, "rev-vdW-DF2": 0.3, "RPBE": 0.41}, {"member": "CBr₄(g) → CBr₃* + Br*", "note": "Its own record lists a doubt. In its lowest product a bond of the surface's own has opened. In its lowest product a fragment is also bonded to a further atom of the surface, and other members may have missed such a form. Its reaction energy is for the product in which CBr₃ goes to the Al atom and Br to the N atom, and its other values are for a path on which CBr₃ goes to the N atom and Br to the Al atom.", "r²SCAN+rVV10": 0.6, "HSE06-D3(BJ)": 0.84, "rev-vdW-DF2": 0.6, "RPBE": 0.4}, {"member": "C₃H₈(g) → CH(CH₃)₂* + H*", "r²SCAN+rVV10": 0.57, "HSE06-D3(BJ)": 0.59, "rev-vdW-DF2": 0.54, "RPBE": 0.87}, {"member": "NH₂N(CH₃)₂(g) → NH₂* + N(CH₃)₂*", "note": "In its lowest product a fragment is also bonded to a further atom of the surface, and other members may have missed such a form.", "r²SCAN+rVV10": 2.61, "HSE06-D3(BJ)": 2.94, "rev-vdW-DF2": 2.4, "RPBE": 2.28}, {"member": "N₂H₄(g) → NH₂* + NH₂*", "note": "Its own record lists a doubt. In its lowest product a bond of the surface's own has opened. In its lowest product a fragment is also bonded to a further atom of the surface, and other members may have missed such a form.", "r²SCAN+rVV10": 2.56, "HSE06-D3(BJ)": 2.92, "rev-vdW-DF2": 2.38, "RPBE": 2.28}, {"member": "N₂H₄(g) → N₂H₃* + H*", "r²SCAN+rVV10": 0.07, "HSE06-D3(BJ)": 0.09, "rev-vdW-DF2": 0.06, "RPBE": 0.06}, {"member": "PH₃(g) → PH₂* + H*", "r²SCAN+rVV10": 0.32, "HSE06-D3(BJ)": 0.31, "rev-vdW-DF2": 0.3, "RPBE": 0.32}, {"member": "SiH₂Cl₂(g) → SiH₂Cl* + Cl*", "note": "Its value was withheld."}, {"member": "Si₂H₆(g) → SiH₃* + SiH₃*", "note": "No path was found."}, {"member": "Zn(C₂H₅)₂(g) → ZnC₂H₅* + C₂H₅*", "note": "No path was found."}], "agreement": {"margin": 0.03, "all methods but RPBE": {"on_each_member's_sign": {"agree": 9, "disagree": 0}, "on_each_pair's_order": {"agree": 31, "disagree": 0, "too_close_to_tell": 5}}, "all methods": {"on_each_member's_sign": {"agree": 9, "disagree": 0}, "on_each_pair's_order": {"agree": 30, "disagree": 1, "too_close_to_tell": 5}}, "HSE06-D3(BJ) against r²SCAN+rVV10": {"on_each_member's_sign": {"agree": 9, "disagree": 0}, "on_each_pair's_order": {"agree": 31, "disagree": 0, "too_close_to_tell": 5}, "mean_difference": 0.116, "mean_absolute_difference_as_percent_of_the_mean_size": 14.1, "mean_absolute_difference_in_changes_between_members_as_percent_of_their_mean_size": 16.1}, "rev-vdW-DF2 against r²SCAN+rVV10": {"on_each_member's_sign": {"agree": 9, "disagree": 0}, "on_each_pair's_order": {"agree": 31, "disagree": 0, "too_close_to_tell": 5}, "mean_difference": -0.0522, "mean_absolute_difference_as_percent_of_the_mean_size": 6.3, "mean_absolute_difference_in_changes_between_members_as_percent_of_their_mean_size": 7.9}, "RPBE against r²SCAN+rVV10": {"on_each_member's_sign": {"agree": 9, "disagree": 0}, "on_each_pair's_order": {"agree": 30, "disagree": 0, "too_close_to_tell": 6}, "mean_difference": -0.05, "mean_absolute_difference_as_percent_of_the_mean_size": 17.7, "mean_absolute_difference_in_changes_between_members_as_percent_of_their_mean_size": 23.3}}}, {"quantity": "the saddle's energy from the gas, in eV", "methods_and_checks": ["Plane-wave PAW DFT on slabs in VASP 6.6.1, with no zero-point terms. A learned potential proposed the structures, r²SCAN+rVV10 converged them, and any other method is a single point on those. This sort of step missed our check against measurements. Against 3 measured activation energies of hydrides' and HCl's sticking on Si(001) and Ge(001), with zero-point terms added and the lowest of our mechanisms for each, r²SCAN+rVV10 was off by 0.33 eV on average (98% of their mean size), and too low in each. On the same structures the error was 0.26 eV (77%) in HSE06-D3(BJ), 0.21 eV (62%) in rev-vdW-DF2, 0.19 eV (57%) in RPBE. An apparent activation energy of sticking is only a rough measure of the saddle's energy from the gas. These checks, and any counts of repeated searches, are from calculations in our DFT code, another code. On our DFT code's structures for 81 cases, VASP's barriers and energies differed from that code's by a mean 0.016 eV in r²SCAN+rVV10 (1.4% of their mean size), by 0.009 eV or less in HSE06-D3(BJ) and RPBE (under 1%), and by 0.031 eV in rev-vdW-DF2 (3%). In the 38 quickest of 64 cases that were repeated whole, r²SCAN+rVV10's values differed by a median 0.013 eV (1%). But three of those searches ended with another path or site, and had values up to fourfold, or 1.5 eV, apart. RPBE has no dispersion term, so can put a state that dispersion binds, as it does a large adsorbed molecule, far too high. The methods' agreement is therefore also counted without it."], "members": [{"member": "AlCl₃(g) → AlCl₂* + Cl*", "r²SCAN+rVV10": -4.11, "HSE06-D3(BJ)": -4.4, "rev-vdW-DF2": -3.9, "RPBE": -2.7}, {"member": "AsH₃(g) → AsH₂* + H*", "r²SCAN+rVV10": -0.68, "HSE06-D3(BJ)": -0.85, "rev-vdW-DF2": -0.59, "RPBE": -0.08}, {"member": "B(C₂H₅)₃(g) → B(C₂H₅)₂* + C₂H₅*", "r²SCAN+rVV10": -1.67, "HSE06-D3(BJ)": -1.92, "rev-vdW-DF2": -1.5, "RPBE": 0.41}, {"member": "CBr₄(g) → CBr₃* + Br*", "note": "Only a part of the step has a saddle."}, {"member": "C₃H₈(g) → CH(CH₃)₂* + H*", "r²SCAN+rVV10": -0.05, "HSE06-D3(BJ)": -0.11, "rev-vdW-DF2": 0.01, "RPBE": 0.87}, {"member": "NH₂N(CH₃)₂(g) → NH₂* + N(CH₃)₂*", "note": "In its lowest product a fragment is also bonded to a further atom of the surface, and other members may have missed such a form.", "r²SCAN+rVV10": -0.22, "HSE06-D3(BJ)": 0.12, "rev-vdW-DF2": -0.26, "RPBE": 0.7}, {"member": "N₂H₄(g) → NH₂* + NH₂*", "note": "Its own record lists a doubt. In its lowest product a bond of the surface's own has opened. In its lowest product a fragment is also bonded to a further atom of the surface, and other members may have missed such a form.", "r²SCAN+rVV10": -0.2, "HSE06-D3(BJ)": 0.22, "rev-vdW-DF2": -0.24, "RPBE": 0.47}, {"member": "N₂H₄(g) → N₂H₃* + H*", "r²SCAN+rVV10": -2.7, "HSE06-D3(BJ)": -2.61, "rev-vdW-DF2": -2.56, "RPBE": -1.75}, {"member": "PH₃(g) → PH₂* + H*", "r²SCAN+rVV10": -0.84, "HSE06-D3(BJ)": -0.97, "rev-vdW-DF2": -0.78, "RPBE": -0.27}, {"member": "SiH₂Cl₂(g) → SiH₂Cl* + Cl*", "note": "Its value was withheld."}, {"member": "Si₂H₆(g) → SiH₃* + SiH₃*", "note": "No path was found."}, {"member": "Zn(C₂H₅)₂(g) → ZnC₂H₅* + C₂H₅*", "note": "No path was found."}], "agreement": {"margin": 0.03, "all methods but RPBE": {"on_each_member's_sign": {"agree": 5, "disagree": 2, "too_close_to_tell": 1}, "on_each_pair's_order": {"agree": 25, "disagree": 2, "too_close_to_tell": 1}}, "all methods": {"on_each_member's_sign": {"agree": 4, "disagree": 4}, "on_each_pair's_order": {"agree": 23, "disagree": 5}}, "HSE06-D3(BJ) against r²SCAN+rVV10": {"on_each_member's_sign": {"agree": 6, "disagree": 2}, "on_each_pair's_order": {"agree": 25, "disagree": 2, "too_close_to_tell": 1}, "mean_difference": -0.00625, "mean_absolute_difference_as_percent_of_the_mean_size": 16.7, "mean_absolute_difference_in_changes_between_members_as_percent_of_their_mean_size": 19.3}, "rev-vdW-DF2 against r²SCAN+rVV10": {"on_each_member's_sign": {"agree": 7, "disagree": 0, "too_close_to_tell": 1}, "on_each_pair's_order": {"agree": 27, "disagree": 0, "too_close_to_tell": 1}, "mean_difference": 0.0813, "mean_absolute_difference_as_percent_of_the_mean_size": 7.7, "mean_absolute_difference_in_changes_between_members_as_percent_of_their_mean_size": 6.8}, "RPBE against r²SCAN+rVV10": {"on_each_member's_sign": {"agree": 4, "disagree": 4}, "on_each_pair's_order": {"agree": 25, "disagree": 2, "too_close_to_tell": 1}, "mean_difference": 1.02, "mean_absolute_difference_as_percent_of_the_mean_size": 77.6, "mean_absolute_difference_in_changes_between_members_as_percent_of_their_mean_size": 34.0}}}, {"quantity": "the adsorption energy, in eV", "methods_and_checks": ["Plane-wave PAW DFT on slabs in VASP 6.6.1, with no zero-point terms. A learned potential proposed the structures, r²SCAN+rVV10 converged them, and any other method is a single point on those. This sort of step missed our check against measurements. Against 3 measured activation energies of hydrides' and HCl's sticking on Si(001) and Ge(001), with zero-point terms added and the lowest of our mechanisms for each, r²SCAN+rVV10 was off by 0.33 eV on average (98% of their mean size), and too low in each. On the same structures the error was 0.26 eV (77%) in HSE06-D3(BJ), 0.21 eV (62%) in rev-vdW-DF2, 0.19 eV (57%) in RPBE. An apparent activation energy of sticking is only a rough measure of the saddle's energy from the gas. These checks, and any counts of repeated searches, are from calculations in our DFT code, another code. On our DFT code's structures for 81 cases, VASP's barriers and energies differed from that code's by a mean 0.016 eV in r²SCAN+rVV10 (1.4% of their mean size), by 0.009 eV or less in HSE06-D3(BJ) and RPBE (under 1%), and by 0.031 eV in rev-vdW-DF2 (3%). In the 38 quickest of 64 cases that were repeated whole, r²SCAN+rVV10's values differed by a median 0.013 eV (1%). But three of those searches ended with another path or site, and had values up to fourfold, or 1.5 eV, apart. RPBE has no dispersion term, so can put a state that dispersion binds, as it does a large adsorbed molecule, far too high. The methods' agreement is therefore also counted without it."], "members": [{"member": "AlCl₃(g) → AlCl₂* + Cl*", "r²SCAN+rVV10": -4.31, "HSE06-D3(BJ)": -4.62, "rev-vdW-DF2": -4.09, "RPBE": -2.83}, {"member": "AsH₃(g) → AsH₂* + H*", "r²SCAN+rVV10": -0.97, "HSE06-D3(BJ)": -1.15, "rev-vdW-DF2": -0.87, "RPBE": -0.4}, {"member": "B(C₂H₅)₃(g) → B(C₂H₅)₂* + C₂H₅*", "r²SCAN+rVV10": -1.97, "HSE06-D3(BJ)": -2.27, "rev-vdW-DF2": -1.8, "RPBE": 0.13}, {"member": "CBr₄(g) → CBr₃* + Br*", "note": "Its own record lists a doubt. In its lowest product a bond of the surface's own has opened. In its lowest product a fragment is also bonded to a further atom of the surface, and other members may have missed such a form. Its reaction energy is for the product in which CBr₃ goes to the Al atom and Br to the N atom, and its other values are for a path on which CBr₃ goes to the N atom and Br to the Al atom.", "r²SCAN+rVV10": -1.3, "HSE06-D3(BJ)": -1.42, "rev-vdW-DF2": -1.3, "RPBE": -0.28}, {"member": "C₃H₈(g) → CH(CH₃)₂* + H*", "r²SCAN+rVV10": -0.61, "HSE06-D3(BJ)": -0.7, "rev-vdW-DF2": -0.53, "RPBE": 0.13}, {"member": "NH₂N(CH₃)₂(g) → NH₂* + N(CH₃)₂*", "note": "In its lowest product a fragment is also bonded to a further atom of the surface, and other members may have missed such a form.", "r²SCAN+rVV10": -2.83, "HSE06-D3(BJ)": -2.82, "rev-vdW-DF2": -2.66, "RPBE": -1.57}, {"member": "N₂H₄(g) → NH₂* + NH₂*", "note": "Its own record lists a doubt. In its lowest product a bond of the surface's own has opened. In its lowest product a fragment is also bonded to a further atom of the surface, and other members may have missed such a form.", "r²SCAN+rVV10": -2.77, "HSE06-D3(BJ)": -2.7, "rev-vdW-DF2": -2.62, "RPBE": -1.81}, {"member": "N₂H₄(g) → N₂H₃* + H*", "r²SCAN+rVV10": -2.77, "HSE06-D3(BJ)": -2.7, "rev-vdW-DF2": -2.62, "RPBE": -1.81}, {"member": "PH₃(g) → PH₂* + H*", "r²SCAN+rVV10": -1.16, "HSE06-D3(BJ)": -1.28, "rev-vdW-DF2": -1.08, "RPBE": -0.59}, {"member": "SiH₂Cl₂(g) → SiH₂Cl* + Cl*", "note": "Its own record lists a doubt. In its adsorbed state a bond of the gas is already over 20% longer.", "r²SCAN+rVV10": -4.0, "HSE06-D3(BJ)": -4.26, "rev-vdW-DF2": -3.75, "RPBE": -2.67}], "agreement": {"margin": 0.03, "all methods but RPBE": {"on_each_member's_sign": {"agree": 10, "disagree": 0}, "on_each_pair's_order": {"agree": 44, "disagree": 0, "too_close_to_tell": 1}}, "all methods": {"on_each_member's_sign": {"agree": 8, "disagree": 2}, "on_each_pair's_order": {"agree": 36, "disagree": 7, "too_close_to_tell": 2}}, "HSE06-D3(BJ) against r²SCAN+rVV10": {"on_each_member's_sign": {"agree": 10, "disagree": 0}, "on_each_pair's_order": {"agree": 44, "disagree": 0, "too_close_to_tell": 1}, "mean_difference": -0.123, "mean_absolute_difference_as_percent_of_the_mean_size": 6.7, "mean_absolute_difference_in_changes_between_members_as_percent_of_their_mean_size": 11.2}, "rev-vdW-DF2 against r²SCAN+rVV10": {"on_each_member's_sign": {"agree": 10, "disagree": 0}, "on_each_pair's_order": {"agree": 44, "disagree": 0, "too_close_to_tell": 1}, "mean_difference": 0.137, "mean_absolute_difference_as_percent_of_the_mean_size": 6.0, "mean_absolute_difference_in_changes_between_members_as_percent_of_their_mean_size": 5.7}, "RPBE against r²SCAN+rVV10": {"on_each_member's_sign": {"agree": 8, "disagree": 2}, "on_each_pair's_order": {"agree": 36, "disagree": 7, "too_close_to_tell": 2}, "mean_difference": 1.1, "mean_absolute_difference_as_percent_of_the_mean_size": 48.4, "mean_absolute_difference_in_changes_between_members_as_percent_of_their_mean_size": 35.3}}}, {"quantity": "the reaction energy, in eV"}]}